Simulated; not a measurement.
{"formula": "Ni6AgAl", "space_group": "P4/mmm", "property": "optical response and colour of a metal", "method": {"name": "r²SCAN", "program": "dft", "known_error": "In our tests on 21 metals, its reflectance near 633 nm missed the measured one by 4 percentage points in the median, but by 19 to 28 in copper, TiN and AuAl₂, and in an earlier test by 38 in VN."}, "notes": ["The spectrum is that of independent particles, without local fields or spin–orbit coupling. The free electrons' damping isn't calculated, but taken as 0.1 eV. The transitions between bands are smeared by 0.1 eV, and their lifetimes, which would smooth peaks and dips, are left out.", "A reflectance is a flat surface's at normal incidence, and the colour is that of its mirror reflection in daylight. They and ε are means over polarisations. The film is free-standing and has that mean ε, and the sunlight is AM1.5G. The sphere is far smaller than the wavelength, and a value for a range is a mean over photon energy.", "These are the figures of the magnetic order that is given, and can change much with that order. The plasma energy and colour can be far off if the moments are false.", "The lowest plasmon is taken as the first energy at which ε₁ rises through zero with an ε₂ under 2, or under 5 if that zero is sharp.", "The remaining notes are on the crystal's structure and ground state.", "r²SCAN can give a metal moments that are too large, or that the real one lacks, and can choose the wrong order."], "structure": {"cell": {"a": 3.591, "c": 7.177}, "sites": [["Ni", "1a", 0, 0, 0], ["Ni", "1b", 0, 0, 0.5], ["Ni", "4i", 0, 0.5, 0.2612], ["Ag", "1c", 0.5, 0.5, 0], ["Al", "1d", 0.5, 0.5, 0.5]], "relaxed_in": "r²SCAN", "starting_structure": "a guess, made by putting other elements into a known structure and scaling its cell"}, "values": {"unscreened_plasma_energy_of_free_electrons_eV": 5.06, "least_unscreened_plasma_energy_over_polarisations_eV": 4.88, "polarisation_of_plasmon_and_onset": "none, as they are those of the mean ε", "lowest_plasmon_eV": null, "interband_onset_eV": null, "reflectance_percent": {"450 nm": 60, "550 nm": 65, "633 nm": 67, "650 nm": 67}, "permittivity_at_633_nm": {"ε1": -11, "ε2": 18}, "interband_ε2": {"0.5 eV": 85, "0.75 eV": 68, "1 eV": 46, "1.25 eV": 30, "1.5 eV": 24, "2 eV": 18, "3 eV": 8.6, "5 eV": 6.5}, "plasmonic_quality_−ε1/ε2_at_633_nm": 0.62, "colour_CIELAB": {"L*": 85, "a*": -1, "b*": 4, "C*": 4}, "sunlight_absorbed_by_an_opaque_piece_percent": 30, "daylight_through_a_10_nm_film_percent": 25, "width_of_hyperbolic_range_eV": 0.0, "absorption_of_a_small_sphere_in_water_um2_per_um3": {"400 to 700 nm": 19, "700 to 1350 nm": 3.8}, "mean_interband_ε2_from_800_to_2500_nm": 48}, "ground_state": {"method": "r²SCAN", "program": "dft", "energy_above_hull_meV_per_atom": 151, "magnetic_order": "ferromagnetic"}, "notes_on_the_results": {"notes": ["The free electrons' plasma energy is 5.06 eV (5.2 across c and 4.9 along c). The mean ε₁ first rises through zero at 10.05 eV, but with an ε₂ of 2.3 that is too damped to count as a plasmon. With such a loss a zero counts only if its width is under a fifth of its energy, and this one's width is 7.00 eV. The mean ε has no plasmon up to 24 eV.", "The mean ε₂ of the transitions between bands is already over 1 at 0.3 eV, the lowest energy that is looked at, so no onset is given.", "The absorption of a small sphere of it in water has no strong, clear peak between 0.5 and 5 eV, but rises to 73 μm² per μm³ by 5 eV. The sphere's plasmon needs ε₁ near −3.5 and a small ε₂."]}, "run_times": {"this_property": ["r²SCAN single point with independent-particle optics (8 atoms, 968 k-points, 484-point k-mesh for the optics, 130 bands, k·p interpolation between the k-points, spin-polarised): 2.5 min on 4 vCPUs (AMD EPYC)."]}}